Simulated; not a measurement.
{"series": "Exchange of H in InH3 with a co-reactant, in the gas", "what_changes": "the co-reactant", "about": "These values are gathered from the members' own records, and the series may have further members that aren't given here. A pair of members is compared in the methods that have both. The methods disagree on it if two put it in opposite orders, each by more than any stated margin, and it's otherwise too close to tell if one is within that margin. Signs are counted likewise. A percentage is null where the mean size is within the margin. Agreement between methods doesn't show that they're right.", "quantities": [{"quantity": "the reaction's enthalpy at 298 K, in kJ/mol", "methods_and_checks": ["Single points, in Gaussian bases, on PBE0-D3(BJ) structures, with shared vibrational and spin–orbit terms. CCSD(T) is in a triple-zeta basis, with MP2's correction to quadruple zeta. A member may never have been made. The check that follows covers only the members that are marked as within it. On 30 measured exchange enthalpies (nearly all the mean, per ligand, of replacing all of a centre's halides, methyls or hydrides with HF or water), ωB97M-V is off by a mean of 5 kJ/mol (11%), and passes the marks that were set beforehand."], "members": [{"member": "HF, which leaves F on the centre and gives H–H", "ωB97M-V": -64.6, "PBE0-D3(BJ)": -59.3, "r²SCAN-D4": -76.6, "ωB97M(2)": -66.9, "CCSD(T)": -63.2}, {"member": "NH3, which leaves NH2 on the centre and gives H–H", "ωB97M-V": -7.2, "PBE0-D3(BJ)": -4.4, "r²SCAN-D4": -13.6, "ωB97M(2)": -11.6, "CCSD(T)": -13.3}, {"member": "H2O, which leaves OH on the centre and gives H–H", "ωB97M-V": -24.5, "PBE0-D3(BJ)": -20.8, "r²SCAN-D4": -35.4, "ωB97M(2)": -29.9, "CCSD(T)": -29.3}, {"member": "H2S, which leaves SH on the centre and gives H–H", "ωB97M-V": -80.2, "PBE0-D3(BJ)": -83.8, "r²SCAN-D4": -90.1, "ωB97M(2)": -83.7, "CCSD(T)": -85.2}], "agreement": {"margin": 4.0, "all methods": {"on_each_member's_sign": {"agree": 4, "disagree": 0}, "on_each_pair's_order": {"agree": 6, "disagree": 0}}, "PBE0-D3(BJ) against ωB97M-V": {"on_each_member's_sign": {"agree": 4, "disagree": 0}, "on_each_pair's_order": {"agree": 6, "disagree": 0}, "mean_difference": 2.05, "mean_absolute_difference_as_percent_of_the_mean_size": 8.7, "mean_absolute_difference_in_changes_between_members_as_percent_of_their_mean_size": 10.7}, "r²SCAN-D4 against ωB97M-V": {"on_each_member's_sign": {"agree": 4, "disagree": 0}, "on_each_pair's_order": {"agree": 6, "disagree": 0}, "mean_difference": -9.8, "mean_absolute_difference_as_percent_of_the_mean_size": 22.2, "mean_absolute_difference_in_changes_between_members_as_percent_of_their_mean_size": 6.9}, "ωB97M(2) against ωB97M-V": {"on_each_member's_sign": {"agree": 4, "disagree": 0}, "on_each_pair's_order": {"agree": 6, "disagree": 0}, "mean_difference": -3.9, "mean_absolute_difference_as_percent_of_the_mean_size": 8.8, "mean_absolute_difference_in_changes_between_members_as_percent_of_their_mean_size": 3.9}, "CCSD(T) against ωB97M-V": {"on_each_member's_sign": {"agree": 4, "disagree": 0}, "on_each_pair's_order": {"agree": 6, "disagree": 0}, "mean_difference": -3.63, "mean_absolute_difference_as_percent_of_the_mean_size": 9.8, "mean_absolute_difference_in_changes_between_members_as_percent_of_their_mean_size": 8.8}}}, {"quantity": "the saddle point's enthalpy over the separate reactants at 298 K, in kJ/mol", "methods_and_checks": ["Single points, in Gaussian bases, on PBE0-D3(BJ) structures, with shared vibrational and spin–orbit terms. CCSD(T) is in a triple-zeta basis, with MP2's correction to quadruple zeta. A member may never have been made. The check that follows covers only the members that are marked as within it. A check on 9 measured activation energies (of β-hydride elimination from alkyls of B, Al and Ga, and of the decay of SiH4, Si2H6 and GeH4) missed its marks, as only 5 gave a saddle in PBE0. With ωB97M-V added for such saddles, 9 of the same cases give one, and ωB97M-V is off by a mean of 10 kJ/mol (6.3%), and most on Si2H6, whose saddle lies under its products. Its changes between like molecules are 83% off, and too few are clear for a verdict. Any complex of the two reactants isn't calculated here. Where a Lewis acid meets a base such as NH3 or H2O, the barrier from their complex can be higher by 100 kJ/mol or more."], "members": [{"member": "HF, which leaves F on the centre and gives H–H", "ωB97M-V": 11.9, "PBE0-D3(BJ)": 6.1, "r²SCAN-D4": -11.1, "ωB97M(2)": 13.1, "CCSD(T)": 19.2}, {"member": "NH3, which leaves NH2 on the centre and gives H–H", "ωB97M-V": 76.0, "PBE0-D3(BJ)": 64.4, "r²SCAN-D4": 54.7, "ωB97M(2)": 74.7, "CCSD(T)": 75.1}, {"member": "H2O, which leaves OH on the centre and gives H–H", "ωB97M-V": 50.3, "PBE0-D3(BJ)": 42.2, "r²SCAN-D4": 27.1, "ωB97M(2)": 48.8, "CCSD(T)": 51.7}, {"member": "H2S, which leaves SH on the centre and gives H–H", "ωB97M-V": 38.0, "PBE0-D3(BJ)": 15.6, "r²SCAN-D4": 6.6, "ωB97M(2)": 37.7, "CCSD(T)": 36.8}], "agreement": {"margin": 4.0, "all methods": {"on_each_member's_sign": {"agree": 3, "disagree": 1}, "on_each_pair's_order": {"agree": 6, "disagree": 0}}, "PBE0-D3(BJ) against ωB97M-V": {"on_each_member's_sign": {"agree": 4, "disagree": 0}, "on_each_pair's_order": {"agree": 6, "disagree": 0}, "mean_difference": -12.0, "mean_absolute_difference_as_percent_of_the_mean_size": 27.2, "mean_absolute_difference_in_changes_between_members_as_percent_of_their_mean_size": 26.1}, "r²SCAN-D4 against ωB97M-V": {"on_each_member's_sign": {"agree": 3, "disagree": 1}, "on_each_pair's_order": {"agree": 6, "disagree": 0}, "mean_difference": -24.7, "mean_absolute_difference_as_percent_of_the_mean_size": 56.1, "mean_absolute_difference_in_changes_between_members_as_percent_of_their_mean_size": 14.9}, "ωB97M(2) against ωB97M-V": {"on_each_member's_sign": {"agree": 4, "disagree": 0}, "on_each_pair's_order": {"agree": 6, "disagree": 0}, "mean_difference": -0.475, "mean_absolute_difference_as_percent_of_the_mean_size": 2.4, "mean_absolute_difference_in_changes_between_members_as_percent_of_their_mean_size": 4.4}, "CCSD(T) against ωB97M-V": {"on_each_member's_sign": {"agree": 4, "disagree": 0}, "on_each_pair's_order": {"agree": 6, "disagree": 0}, "mean_difference": 1.65, "mean_absolute_difference_as_percent_of_the_mean_size": 6.1, "mean_absolute_difference_in_changes_between_members_as_percent_of_their_mean_size": 13.6}}}]}